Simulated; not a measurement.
{"formula": "C28H8F10S4", "space_group": "P-1", "property": "effective masses", "method": {"name": "r²SCAN+rVV10 without spin–orbit coupling or phonons, as the bare bands' conductivity masses, averaged over each edge's carriers at 300 K", "program": "The DFT code and BoltzTraP2 26.3.1", "known_error": "We have no test on crystals of molecules, whose masses depend strongly on the functional, and whose real carriers often hop as small polarons."}, "notes": ["A carrier's mass is the harmonic mean over directions.", "The distance to the next band is the least at one k-point, among the states within 0.1 eV of the edge.", "Coordinates of k are in the reciprocal axes of the conventional cell."], "caution": "The crystal's structure or ground state is in some doubt; see the notes after the results.", "values": {"electron_mass_mₑ": 1.2, "electron_masses_by_direction_mₑ": {"at 18° from c": 0.52, "at 6° from the normal to the bc plane": 2.8, "at 18° from b": 9.2}, "electron_density_of_states_mass_mₑ": 2.1, "effective_density_of_conduction_states_at_300_K_per_cm3": 7.7e+19, "conduction_bottom_at": "zone-boundary point k = (0.5, 0.5, 0)", "distance_to_the_next_conduction_band_eV": 0.5, "hole_mass_mₑ": 0.9, "hole_masses_by_direction_mₑ": {"at 6° from c": 0.33, "at 13° from b": 5.9, "at 10° from the normal to the bc plane": 9.2}, "hole_density_of_states_mass_mₑ": 2.1, "effective_density_of_valence_states_at_300_K_per_cm3": 7.8e+19, "valence_top_at": "zone-boundary point k = (0, 0.5, 0)", "distance_to_the_next_valence_band_eV": 0.76}, "structure": {"cell": {"a": 6.278, "b": 7.502, "c": 12.456, "alpha": 88.81, "beta": 78.7, "gamma": 81.65}, "sites": [["C", "2i", 0.0066, 0.0951, 0.1859], ["C", "2i", 0.0205, 0.1739, 0.3745], ["C", "2i", 0.0577, 0.5011, 0.044], ["C", "2i", 0.0851, 0.7469, 0.5197], ["C", "2i", 0.0893, 0.8259, 0.7136], ["C", "2i", 0.1657, 0.5586, 0.2217], ["C", "2i", 0.1723, 0.6179, 0.3295], ["C", "2i", 0.222, 0.0102, 0.1682], ["C", "2i", 0.239, 0.0895, 0.3516], ["C", "2i", 0.2662, 0.418, 0.0508], ["C", "2i", 0.3063, 0.6865, 0.4824], ["C", "2i", 0.3274, 0.4509, 0.1502], ["C", "2i", 0.3384, 0.0091, 0.252], ["C", "2i", 0.3552, 0.6147, 0.3763], ["H", "2i", 0.371, 0.3352, 0.9855], ["H", "2i", 0.4304, 0.697, 0.5296], ["H", "2i", 0.4838, 0.3957, 0.1703], ["H", "2i", 0.52, 0.5665, 0.3333], ["S", "2i", 0.0612, 0.2882, 0.5812], ["S", "2i", 0.0624, 0.3787, 0.8369], ["F", "2i", 0.1064, 0.8963, 0.8943], ["F", "2i", 0.2969, 0.7446, 0.7041], ["F", "2i", 0.3164, 0.9333, 0.0723], ["F", "2i", 0.3613, 0.0821, 0.4288], ["F", "2i", 0.4542, 0.0709, 0.7635]], "relaxed_in": "r²SCAN+rVV10", "starting_structure": "a measured one from the Crystallography Open Database"}, "ground_state": {"method": "r²SCAN+rVV10", "program": "dft", "energy_above_hull_meV_per_atom": 331, "magnetic_order": "none"}, "notes_on_the_results": {"notes": ["The remaining notes are on the crystal's structure and ground state.", "In our tests on crystals of molecules, so narrow a gap in r²SCAN+rVV10 was typically 25 to 40% narrower than HSE06's, which may itself be too narrow."]}, "run_times": {"this_property": ["r²SCAN+rVV10 single point with band energies, 6 runs (50 atoms, 18 k-points): from 21 s (bands at 55 k-points) to 89 s (bands at 268 k-points) on 16 vCPUs, summing to 5.5 min.", "BoltzTraP2, band interpolation and Boltzmann transport (50 atoms, 2 bands, 638 irreducible k-points): 26 s on 4 vCPUs (AMD EPYC).", "Together these used 90 vCPU-minutes."]}}